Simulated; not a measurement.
{"formula": "DyPt2Si2", "space_group": "I4/mmm", "property": "electric field gradients and quadrupole couplings", "method": {"name": "r²SCAN", "program": "our DFT code", "known_error": "These runs use's own PAW data, which differ from the ground state's."}, "notes": ["The gradients are for atoms at rest. Vzz is the tensor's principal value of largest size.", "Spin–orbit coupling is left out, which can move the gradients at and beside Pt. In our tests it moved some heavy elements' by next to nothing, and Bi's in Bi₂Se₃ by over half.", "We haven't compared a gradient at Pt with measurement, so the known error doesn't cover it.", "In our tests on five metals of lanthanides with 4f in the core, each relaxed in both codes, our DFT code's and VASP's gradients at atoms other than the lanthanide and Pt differed by up to a quarter, and small ones and their asymmetries by more.", "The remaining notes are on the crystal's structure and ground state.", "Dy is calculated as trivalent, with its 4f electrons held in the core, so their moment and levels are left out. Its PAW file is pslibrary's, regenerated with an added f projector that was set by agreement with VASP.", "The ground state's values with spin–orbit coupling are our DFT code's without it, plus the changes that VASP finds in r²SCAN, since our DFT code can't add it with our PAW files that hold 4f electrons in the core."], "caution": "Some of these results are doubtful; see the notes after them.", "values": {"sites": {"Dy": {"Vzz_1e21_V_per_m2": null}, "Pt": {"Vzz_1e21_V_per_m2": -3.81, "asymmetry": 0.0, "Vzz_axis": "along c"}, "Si": {"Vzz_1e21_V_per_m2": 0.13, "asymmetry": 0.0}}}, "structure": {"cell": {"a": 4.163, "c": 9.819}, "sites": [["Dy", "2a", 0, 0, 0], ["Pt", "4d", 0, 0.5, 0.25], ["Si", "4e", 0, 0, 0.3818]], "relaxed_in": "r²SCAN", "starting_structure": "a calculated one from the Materials Project"}, "ground_state": {"method": "r²SCAN", "program": "our DFT code", "energy_above_hull_meV_per_atom": 72, "magnetic_order_without_4f_moments": "none"}, "notes_on_the_results": {"notes": ["In 10²¹ V/m², Vzz comes out as −2.4 (asymmetry 0.00) at Dy. That isn't given as a value, since the 4f electrons are frozen as a round shell, which leaves out their own gradient.", "By Löwdin's projections in our DFT code, Pt's d orbitals hold 9.01 electrons, and dxy + dx²−y² − (dxz + dyz)/2 − dz² is +0.01, with z along the axis of Vzz. These counts move charge from anions to cations, so they compare only between sites with like neighbours, and to about 0.03 electron. A positive imbalance makes Vzz more positive, but uneven p orbitals, which aren't counted, often outweigh it.", "The gradient at Pt is what is left of large parts that cancel.", "At Si, a coarser mesh of k-points may change the gradient by up to a quarter, or by 0.04 × 10²¹ V/m² where it is small.", "The remaining notes are on the crystal's structure and ground state.", "The crystal lies 72 meV per atom above another structure of this formula, one from the Materials Project in space group P4/nmm."]}, "run_times": {"this_property": ["Our DFT code, r²SCAN single point with electric field gradients (5 atoms, 4,800 k-points): 95 s on 4 vCPUs (Intel Xeon).", "Our DFT code, r²SCAN single point with electric field gradients on a coarser k-mesh as a check (5 atoms, 2,025 k-points): 17 s on 4 vCPUs (Intel Xeon).", "Our DFT code, r²SCAN single point (5 atoms, 1,125 k-points): 12 s on 4 vCPUs (AMD EPYC).", "Together these used 8.3 vCPU-minutes."]}}